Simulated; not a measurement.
{"formula": "BaB2O3(OH)2", "space_group": "P2/c", "property": "electric field gradients and quadrupole couplings", "method": {"name": "r²SCAN", "program": "dft", "known_error": "In our tests on 74 crystals, 83 quadrupole couplings of various elements lay typically 10% from the measured ones, and within 25% four times in five, though small ones can be far off."}, "notes": ["The gradients are for atoms at rest. Vzz is the tensor's principal value of largest size. A coupling is the size of eQVzz/h, for the isotope's tabulated quadrupole moment Q (Stone, IAEA, INDC(NDS)-0833, 2021). A site's number counts its element's sites in the structure's order.", "Our tests had no ²H. Where water or a CH₃, NH₃ or NH₄ group turns, a measured coupling is an average, and can be far smaller.", "The remaining notes are on the crystal's structure and ground state.", "The gap in r²SCAN is typically 20 to 30% too narrow, by our tests."], "caution": "Some of these results are doubtful; see the notes after them.", "structure": {"cell": {"a": 6.975, "b": 7.158, "c": 11.878, "beta": 91.01}, "sites": [["Ba", "2e", 0, 0.1262, 0.25], ["Ba", "4g", 0.318, 0.2753, 0.553], ["H", "4g", 0.1179, 0.3822, 0.0915], ["H", "4g", 0.3615, 0.0548, 0.8802], ["H", "4g", 0.3544, 0.1143, 0.1058], ["B", "2e", 0, 0.6388, 0.25], ["B", "2f", 0.5, 0.1891, 0.25], ["B", "4g", 0.1758, 0.2627, 0.9338], ["B", "4g", 0.3367, 0.4982, 0.3019], ["O", "2f", 0.5, 0.5928, 0.25], ["O", "4g", 0.0352, 0.2337, 0.8456], ["O", "4g", 0.0737, 0.2807, 0.0431], ["O", "4g", 0.1661, 0.4822, 0.7273], ["O", "4g", 0.2922, 0.084, 0.948], ["O", "4g", 0.3013, 0.42, 0.9151], ["O", "4g", 0.3829, 0.0564, 0.178], ["O", "4g", 0.3784, 0.2985, 0.3222]], "relaxed_in": "r²SCAN", "starting_structure": "a measured one from the Crystallography Open Database"}, "values": {"sites": {"Ba1": {"Vzz_1e21_V_per_m2": 7.7, "asymmetry": 0.14, "isotope": "137Ba", "quadrupole_coupling_size_MHz": 43.9, "highest_NQR_line_MHz": 22.0}, "Ba2": {"Vzz_1e21_V_per_m2": -6.73, "asymmetry": 0.57, "isotope": "137Ba", "quadrupole_coupling_size_MHz": 38.4, "highest_NQR_line_MHz": 20.2}, "H1": {"Vzz_1e21_V_per_m2": 3.73, "asymmetry": 0.11, "isotope": "2H", "quadrupole_coupling_size_MHz": 0.258, "highest_NQR_line_MHz": 0.201}, "H2": {"Vzz_1e21_V_per_m2": 4.01, "asymmetry": 0.04, "isotope": "2H", "quadrupole_coupling_size_MHz": 0.277, "highest_NQR_line_MHz": 0.211}, "H3": {"Vzz_1e21_V_per_m2": 3.89, "asymmetry": 0.08, "isotope": "2H", "quadrupole_coupling_size_MHz": 0.269, "highest_NQR_line_MHz": 0.207}, "B1": {"Vzz_1e21_V_per_m2": -0.2, "asymmetry": 0.52, "Vzz_axis": "at 48° to its shortest bond (to O)", "isotope": "11B", "quadrupole_coupling_size_MHz": 0.201, "highest_NQR_line_MHz": 0.105}, "B2": {"Vzz_1e21_V_per_m2": 0.42, "asymmetry": 0.85, "Vzz_axis": "at 90° to its shortest bond (to O)", "isotope": "11B", "quadrupole_coupling_size_MHz": 0.41, "highest_NQR_line_MHz": 0.229}, "B3": {"Vzz_1e21_V_per_m2": 0.43, "asymmetry": 0.85, "Vzz_axis": "at 86° to its shortest bond (to O)", "isotope": "11B", "quadrupole_coupling_size_MHz": 0.423, "highest_NQR_line_MHz": 0.236}, "B4": {"Vzz_1e21_V_per_m2": -0.27, "asymmetry": 0.68, "Vzz_axis": "at 41° to its shortest bond (to O)", "isotope": "11B", "quadrupole_coupling_size_MHz": 0.265, "highest_NQR_line_MHz": 0.142}, "O1": {"Vzz_1e21_V_per_m2": 8.86, "asymmetry": 0.57, "isotope": "17O", "quadrupole_coupling_size_MHz": 5.48, "highest_NQR_line_MHz": 1.56}, "O2": {"Vzz_1e21_V_per_m2": 8.41, "asymmetry": 0.69, "isotope": "17O", "quadrupole_coupling_size_MHz": 5.21, "highest_NQR_line_MHz": 1.45}, "O3": {"Vzz_1e21_V_per_m2": 12.2, "asymmetry": 0.73, "isotope": "17O", "quadrupole_coupling_size_MHz": 7.56, "highest_NQR_line_MHz": 2.09}, "O4": {"Vzz_1e21_V_per_m2": 8.25, "asymmetry": 0.91, "isotope": "17O", "quadrupole_coupling_size_MHz": 5.11, "highest_NQR_line_MHz": 1.37}, "O5": {"Vzz_1e21_V_per_m2": 12.4, "asymmetry": 0.66, "isotope": "17O", "quadrupole_coupling_size_MHz": 7.7, "highest_NQR_line_MHz": 2.16}, "O6": {"Vzz_1e21_V_per_m2": 8.81, "asymmetry": 0.69, "isotope": "17O", "quadrupole_coupling_size_MHz": 5.46, "highest_NQR_line_MHz": 1.52}, "O7": {"Vzz_1e21_V_per_m2": 11.6, "asymmetry": 0.72, "isotope": "17O", "quadrupole_coupling_size_MHz": 7.21, "highest_NQR_line_MHz": 2.0}, "O8": {"Vzz_1e21_V_per_m2": 8.51, "asymmetry": 0.63, "isotope": "17O", "quadrupole_coupling_size_MHz": 5.27, "highest_NQR_line_MHz": 1.48}}}, "ground_state": {"method": "r²SCAN", "program": "dft", "energy_above_hull_meV_per_atom": 0, "magnetic_order": "none"}, "notes_on_the_results": {"notes": ["By Löwdin's projections, B2's p orbital along the axis of Vzz holds 0.58 electrons, and the two across it 0.60 each on average; B3's p orbital along the axis of Vzz holds 0.58 electrons, and the two across it 0.59 each on average; B4's p orbital along the axis of Vzz holds 0.59 electrons, and the two across it 0.59 each on average. These counts move charge from anions to cations, so they compare only between sites with like neighbours, and to about 0.03 electron. In our tests an imbalance of under 0.2 electron followed the gradient poorly.", "Where the asymmetry is near 1, Vzz's sign and axis say little."]}, "run_times": {"this_property": ["r²SCAN single point with electric field gradients (60 atoms, 64 k-points): 17 s on 16 vCPUs (AMD EPYC).", "r²SCAN single point (60 atoms, 64 k-points): 42 s on 16 vCPUs (AMD EPYC).", "Together these used 16 vCPU-minutes."]}}